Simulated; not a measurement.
{"subject": "Diffusion of one V adatom on Pt(100)", "series": ["Adatoms on Pt(100), in which the adatom changes", "V adatoms on metals' fcc (100) faces, in which the substrate's metal changes"], "substrate": "The cell has Pt₈₀ and one adatom, in 11.10 × 11.10 Å at 90°, and is 23.4 Å high. It was cut from the fcc crystal (a = 3.926 Å in r²SCAN+rVV10), with close-packed rows along x, and its lowest 32 atoms are held. The clean slab was relaxed in each semilocal method, also from one random shake, which found nothing lower by over 0.02 eV. No other reconstruction was tried, whatever the real face does.", "method": {"r²SCAN+rVV10": "Plane-wave PAW in the DFT code, with a cutoff of 570 eV (the middle of a smooth one), 3 × 3 k-points centred on Γ, Gaussian smearing of 0.15 eV extrapolated to zero, and a dipole correction. Spin is collinear, with a free moment. Each site and saddle is converged to 0.03 eV/Å on DFT's own forces, and each saddle's DFT curvature along its path is negative or nearly zero, unless a doubt says otherwise. Forces had an SCF tolerance of 1e-6 eV an atom, which is looser than the default. Each energy had the default, and the program's search for lower electronic states.", "PBEsol": "Converged in the same way at its own lattice constant (-0.2%), with a cutoff of 420 eV. It had a search of its own, from r²SCAN+rVV10's paths. Its search took in a site that another search had found, and that proved lower in this method.", "RPBE": "Converged in the same way at its own lattice constant (+1.7%), with a cutoff of 420 eV. It had a search of its own, from r²SCAN+rVV10's paths.", "search": "The learned potential PET-OMat-S v1.0.0, corrected to this case's 19 r²SCAN+rVV10 points, proposed the structures. From 5 unlike places it found 1 site and traced 1 path between sites, and 2 exchanges with one surface atom, of which DFT followed the lowest if it came within about 0.6 eV of the hops. Every energy here is DFT's, but which sites a saddle joins, and the stability of each point in other directions, rest on that corrected potential.", "left_out": "The energies have no zero-point or thermal part, and no spin–orbit coupling. The cell is neutral, and the surface has no defects but those named."}, "known_errors": ["Against 87 measured barriers on flat faces, mostly of metals, r²SCAN+rVV10's median error is 26% (0.08 eV), more often too high than too low, which misses our mark of 20%. Between cases that share an adatom or a substrate and differ by over 0.1 eV, it has the right order in 169 of 186 pairs, with a mean error of 47% of the mean difference. The measurements have errors too, and those of different laboratories sometimes differ severalfold. On the 67 that all three have, the median errors are 25% in r²SCAN+rVV10, 26% in PBEsol and 19% in RPBE.", "Against 26 measured adsorption energies of metal atoms, nearly all on metals, r²SCAN+rVV10's median error is 26% (0.53 eV; always guessing the measured median gives 15%), and it binds too strongly in 21. That misses our mark of 10%.", "A harder search from other starts, begun on another potential, was made for 24 random cases of this sort. It changed none of 31 barriers by over 0.03 eV, and 2 more had a value in only one of the searches. Rearranged structures are only met by chance, and it met one over 0.1 eV below the usual search's lowest in 1 of those cases. In one its lowest site was 1.6 eV (20%) higher.", "In 15 random cases on flat metals, two more layers with a finer k-mesh and more vacuum changed barriers by a mean of 0.01 eV (2% of their mean size) and at most 0.03 eV, and adsorption energies by a mean of 0.04 eV (1% or less of their mean size) and at most 0.14 eV. In 1 case the larger cell gave no barrier. In one more the two cells' lowest sites were unlike structures, 2.8 eV apart.", "In 11 random cases on flat metals, a wider cell changed barriers by a mean of 0.01 eV (3% of their mean size) and at most 0.07 eV, and adsorption energies by a mean of 0.04 eV (1% of their mean size) and at most 0.11 eV. In one more the two cells' lowest sites were unlike structures, 1.1 eV apart."], "meanings": "An adsorption energy is from the clean slab and the free atom, and is negative where the atom binds. A barrier for hopping is the highest saddle on the lowest route that was found from the adatom's lowest site to a copy of it, less that site's energy. A structure counts as rearranged, and not as a site, if an atom of the slab has left its place, or if the adatom lies over 2 Å below where it would touch the slab from above (by covalent radii). In an exchange the adatom takes a surface atom's place, and that atom becomes the adatom. Its barrier also counts from the lowest site.", "doubts": ["Some of these results are doubtful; see the notes after them."], "energies_eV": {"barrier for hopping, in the easiest direction": {"PBEsol": 1.526, "RPBE": 1.409}, "barrier for exchange with a surface atom": {"r²SCAN+rVV10": 0.359, "PBEsol": 0.293, "RPBE": 0.143}, "adsorption energy": {"r²SCAN+rVV10": -6.363, "PBEsol": -7.04, "RPBE": -5.921}}, "agreement_between_methods": ["The barrier for hopping spans 0.152 eV among these 3 methods, or 11% of their mean size.", "The adsorption energy spans 1.119 eV among these 3 methods, or 17% of their mean size.", "Of the easiest hop and exchange, exchange is lower in r²SCAN+rVV10, PBEsol and RPBE.", "They agree on the sign of each energy that more than one of them gives."], "rates_per_second": {"about": "At 25, 100, 250 and 400 °C, for crossing one copy of that saddle from the site that its barrier counts from, by transition-state theory with no tunnelling or recrossing. Every method takes r²SCAN+rVV10's prefactors, which treat the adatom alone, on a held slab, as a quantum harmonic oscillator. The prefactors haven't been checked against measurements, and an error of 0.1 eV in a barrier changes a rate 49-fold at 25 °C and 5.6-fold at 400 °C.", "hopping, in the easiest direction": {"prefactor": "6.2e12, 6.1e12, 6.1e12, 6.0e12 (from vibrations of 6.0, 6.0 and 7.1 THz at the site, and 6.1 and 6.9 THz across the saddle)", "r²SCAN+rVV10": "3.7e-11, 1.7e-6, 3.5e-1, 3.1e2", "PBEsol": "1.0e-13, 1.5e-8, 1.2e-2, 2.3e1", "RPBE": "9.5e-12, 5.7e-7, 1.6e-1, 1.7e2", "fastest_over_slowest": "3.7e2, 1.1e2, 29, 14"}, "exchange with a surface atom": {"prefactor": "6.2e12, 6.1e12, 6.1e12, 6.0e12 (assumed to be that for hopping in the easiest direction, so these rates may be tenfold off or more)", "note": "The barrier is under 3 kT from 400 °C in RPBE. The motion is then no longer by separate hops, and the rate is only a scale.", "r²SCAN+rVV10": "5.3e6, 8.7e7, 2.1e9, 1.2e10", "PBEsol": "7.0e7, 6.8e8, 9.1e9, 3.9e10", "RPBE": "2.4e10, 7.2e10, 2.5e11, 5.1e11", "fastest_over_slowest": "4.5e3, 8.3e2, 1.2e2, 41"}}, "routes_in_r²SCAN+rVV10": {"barrier for hopping, in the easiest direction": "Routes of this height span the whole plane. On the corrected potential one of them has 1 move, of 2.8 Å, and advances by (-2.8, 0.0) Å.", "barrier for exchange with a surface atom": "On the corrected potential the Pt atom that is pushed out ends 3.5 Å from where the adatom was."}, "sites_and_saddles_in_r²SCAN+rVV10": {"lowest site": {"place": "a fourfold hollow", "nearest_neighbours_A": "4 Pt at 2.39", "height_over_the_clean_slab's_outermost_atom_A": 1.4, "most_displaced_atom_of_the_slab": "Pt, by 0.18 Å", "adatom's_Bader_charge_e": 1.26, "adatom's_Hirshfeld_moment_muB": 1.32, "cell's_moment_muB": 0.35, "change_in_the_work_function_eV": -0.48, "atoms_around_the_adatom_A": "V 0.00 0.00 0.00; Pt 1.45 1.45 -1.24; Pt -1.44 1.45 -1.24; Pt -1.44 -1.45 -1.24; Pt 1.45 -1.45 -1.24; Pt 0.00 0.00 -3.25"}, "saddle of the hop": {"place": "a bridge", "nearest_neighbours_A": "2 Pt at 2.29", "height_over_the_clean_slab's_outermost_atom_A": 1.73, "most_displaced_atom_of_the_slab": "Pt, by 0.19 Å", "adatom's_Bader_charge_e": 1.12, "adatom's_Hirshfeld_moment_muB": 2.22, "cell's_moment_muB": 1.05, "change_in_the_work_function_eV": -0.82, "adatom's_rough_share_of_the_motion_along_the_path": 0.92, "atoms_around_the_adatom_A": "V 0.00 0.00 0.00; Pt -1.57 0.00 -1.67; Pt 1.57 0.00 -1.67; Pt -1.40 2.77 -1.68; Pt 1.40 -2.77 -1.68; Pt -1.40 -2.77 -1.68; Pt 1.40 2.77 -1.68; Pt 0.00 -1.36 -3.58; Pt 0.00 1.36 -3.58"}, "saddle of the exchange": {"energy_over_the_lowest_site_eV": 0.359, "nearest_neighbours_A": "1 Pt at 2.25, 2 Pt at 2.33, 1 Pt at 2.46, 1 Pt at 2.53", "height_over_the_clean_slab's_outermost_atom_A": 0.65, "most_displaced_atom_of_the_slab": "Pt, by 1.12 Å, with its neighbours 1 V at 2.25 Å", "adatom's_Bader_charge_e": 1.35, "adatom's_Hirshfeld_moment_muB": 0.0, "change_in_the_work_function_eV": -0.12, "adatom's_rough_share_of_the_motion_along_the_path": 0.41, "atoms_around_the_adatom_A": "V 0.00 0.00 0.00; Pt -1.59 -1.59 0.13; Pt -1.22 1.92 -0.47; Pt 1.93 -1.22 -0.47; Pt 0.31 0.30 -2.42; Pt 1.75 1.75 -0.52; Pt -2.37 0.35 -2.44; Pt 0.35 -2.38 -2.44; Pt 0.34 3.07 -2.54; Pt 3.07 0.34 -2.54; Pt -3.95 -0.97 -0.61; Pt -0.96 -3.95 -0.61; Pt -2.37 -2.38 -2.49"}, "end of the exchange": {"energy_over_the_lowest_site_eV": 0.06, "nearest_neighbours_A": "1 Pt at 2.29, 2 Pt at 2.52, 1 Pt at 2.58, 2 Pt at 2.61, 1 Pt at 2.72", "height_over_the_clean_slab's_outermost_atom_A": -0.05, "most_displaced_atom_of_the_slab": "Pt, by 2.12 Å, with its neighbours 1 V at 2.29 Å", "place": "in the place of the atom that it pushed out", "adatom's_Bader_charge_e": 1.46, "adatom's_Hirshfeld_moment_muB": 0.0, "change_in_the_work_function_eV": -0.22, "atoms_around_the_adatom_A": "V 0.00 0.00 0.00; Pt -1.21 -1.21 1.52; Pt 2.52 -0.12 0.08; Pt -0.12 2.52 0.08; Pt 1.24 1.24 -1.89; Pt -1.51 1.19 -1.77; Pt 1.19 -1.51 -1.77; Pt -1.49 -1.49 -1.72; Pt -0.08 -3.10 0.13; Pt -3.10 -0.08 0.13; Pt 2.64 2.64 0.05; Pt -0.15 -0.15 -3.81; Pt 2.66 -2.93 0.07; Pt -2.94 2.66 0.07; Pt -2.94 -2.94 0.11"}}, "in_the_other_searches": {"PBEsol": {"lowest site": {"place": "a fourfold hollow", "nearest_neighbours_A": "4 Pt at 2.33, 1 Pt at 2.66", "size_of_the_adatom's_moment_muB": 0.0}, "saddle of the easiest hop": {"place": "a bridge", "nearest_neighbours_A": "2 Pt at 2.21", "size_of_the_adatom's_moment_muB": 1.41}}, "RPBE": {"lowest site": {"place": "a fourfold hollow", "nearest_neighbours_A": "4 Pt at 2.37, 1 Pt at 2.63", "size_of_the_adatom's_moment_muB": 0.0}, "saddle of the easiest hop": {"place": "a bridge", "nearest_neighbours_A": "2 Pt at 2.26", "size_of_the_adatom's_moment_muB": 1.73}}}, "clean_surface": {"work_function_eV": {"r²SCAN+rVV10": 5.83, "PBEsol": 5.8, "RPBE": 5.51}, "top_layer's_d_band_centre_from_the_Fermi_level_eV": {"r²SCAN+rVV10": {"Pt": -2.22}}}, "free_atom": {"moment_muB": {"r²SCAN+rVV10": 5.0, "PBEsol": 5.0, "RPBE": 5.0}, "has_fractional_occupations_in": ["PBEsol"], "note": "Each is that method's lowest state, while the real atom has 3 unpaired electrons (by ASE's table)."}, "notes_on_the_results": {"doubts": ["The search met a structure in which the atom has gone beneath the surface, or displaced or reacted with its atoms, and which is 0.09 eV lower in PBEsol and 0.27 eV lower in RPBE. So any barriers are those of a metastable adatom, and the barrier to that structure, which wasn't calculated, may be lower.", "The methods give the adatom unlike spins at its lowest site, with 1.3 μB in r²SCAN+rVV10, 0.0 μB in PBEsol and 0.0 μB in RPBE."]}, "run_times": ["r²SCAN+rVV10 relaxation of a bulk metal in the DFT code (1 atoms): 10 s on 8 vCPUs (AMD EPYC).", "r²SCAN+rVV10 relaxation of a clean slab (80 atoms): 942 s on 16 vCPUs (AMD EPYC).", "search for sites and paths on the learned potential PET-OMat-S v1.0.0 (81 atoms): 88 s on 8 vCPUs (AMD EPYC).", "r²SCAN+rVV10 single points that steer the search in the DFT code, 6 runs (81 atoms): 19 to 46 s each on one H100.", "search for sites and paths on the learned potential PET-OMat-S v1.0.0, corrected to the DFT points so far, 10 runs (81 atoms): 118 to 532 s each on 8 vCPUs (AMD EPYC, Intel Xeon).", "r²SCAN+rVV10 points that settle a minimum, and its search for lower states, in the DFT code, 3 runs (81 atoms): 47 to 69 s each on one H100.", "r²SCAN+rVV10 points that settle a saddle, and its search for lower states, in the DFT code, 2 runs (81 atoms): 77 to 97 s each on one H100.", "r²SCAN+rVV10 single point of a clean slab, with the search for lower states, in the DFT code (80 atoms): 872 s on 16 vCPUs (AMD EPYC).", "r²SCAN+rVV10 states of a free atom in the DFT code (1 atoms): 83 s on 8 vCPUs (AMD EPYC).", "r²SCAN+rVV10 single points for the adatom's vibrations in the DFT code, 2 runs (81 atoms): 60 to 72 s each on one H100.", "PBEsol relaxation of a bulk metal in the DFT code (1 atoms): 7 s on 8 vCPUs (AMD EPYC).", "PBEsol relaxation of a clean slab, 2 runs (80 atoms): 21 to 359 s each on 16 vCPUs (AMD EPYC).", "PBEsol single point of a clean slab, with the search for lower states, in the DFT code (80 atoms): 288 s on 16 vCPUs (AMD EPYC).", "PBEsol states of a free atom in the DFT code (1 atoms): 22 s on 8 vCPUs (AMD EPYC).", "PBEsol points that settle a minimum, and its search for lower states, in the DFT code, 3 runs (81 atoms): 41 to 47 s each on one H100.", "PBEsol points that settle a saddle, and its search for lower states, in the DFT code, 2 runs (81 atoms): 46 to 51 s each on one H100.", "RPBE relaxation of a bulk metal in the DFT code (1 atoms): 8 s on 8 vCPUs (AMD EPYC).", "RPBE relaxation of a clean slab, 2 runs (80 atoms): 20 to 306 s each on 16 vCPUs (AMD EPYC).", "RPBE single point of a clean slab, with the search for lower states, in the DFT code (80 atoms): 298 s on 16 vCPUs (AMD EPYC).", "RPBE states of a free atom in the DFT code (1 atoms): 31 s on 8 vCPUs (AMD EPYC).", "RPBE points that settle a minimum, and its search for lower states, in the DFT code, 3 runs (81 atoms): 41 to 48 s each on one H100.", "RPBE points that settle a saddle, and its search for lower states, in the DFT code, 2 runs (81 atoms): 43 to 84 s each on one H100.", "RPBE single points that steer the search in the DFT code, 3 runs (81 atoms): 13 to 17 s each on one H100.", "PBEsol single points that steer the search in the DFT code (81 atoms): 18 s on one H100."]}